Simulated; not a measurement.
{"formula": "MgCd2ZnSe4", "space_group": "I-4", "property": "Seebeck coefficient against doping and temperature", "of": {"carriers": "electrons"}, "method": {"name": "Boltzmann equation at a constant relaxation time, on HSE06's bands with spin–orbit coupling, as our own script fitted them to its levels and r²SCAN's", "program": "The DFT code and BoltzTraP2 26.3.1"}, "notes": ["BoltzTraP2 interpolated the bands from 141 k-points that symmetry leaves distinct, and misses further points near the edges by about 1 meV.", "Each mass is that of one parabolic band with as many electrons and the same conductivity or Seebeck coefficient.", "The values without an axis are for grains of all orientations side by side.", "While one sign of carrier conducts, the coefficient depends on how the relaxation time changes with energy, and not on its length. The second set of values has scattering in proportion to the density of states, which in doped crystals missed measurements by more, nearly always falling short, and sometimes had the wrong sign.", "The highest power factor is sought among the dopings of 10¹⁷ to 10²¹ per cm³ that give the coefficient the carriers' own sign, and leave the Fermi level within 0.5 eV of the gap.", "Doping only moves the Fermi level in the static crystal's bands, which is crude at 10²¹ per cm³. Phonon drag and polarons are left out, and whether the crystal can be so doped or so heated isn't calculated.", "The remaining notes are on the crystal's structure and ground state.", "The gap in r²SCAN+rVV10 is typically 20 to 30% too narrow, by our tests."], "caution": "Some of these results are doubtful; see the notes after them.", "structure": {"cell": {"a": 5.946, "c": 11.843}, "sites": [["Mg", "2a", 0, 0, 0], ["Cd", "2b", 0, 0, 0.5], ["Cd", "2c", 0, 0.5, 0.25], ["Zn", "2d", 0, 0.5, 0.75], ["Se", "8g", 0.2299, 0.2579, 0.8716]], "relaxed_in": "r²SCAN+rVV10", "starting_structure": "a calculated one from the Open Quantum Materials Database"}, "values": {"net_doping_per_cm3": [1e+18, 1e+19, 1e+20, 1e+21], "seebeck_coefficient_microvolt_per_K": {"300 K": [-254, -93, -24, null], "600 K": [-343, -161, -49, null], "900 K": [-398, -209, -72, null]}, "seebeck_coefficient_with_scattering_by_density_of_states_microvolt_per_K": {"300 K": [-205, -60, -8, null], "600 K": [-290, -114, -18, null], "900 K": [-341, -155, -29, null]}, "seebeck_coefficient_by_axis_microvolt_per_K": {"a": {"300 K": [-253, -93, -25, null], "600 K": [-343, -161, -49, null], "900 K": [-398, -209, -72, null]}, "c": {"300 K": [-254, -93, -24, null], "600 K": [-343, -161, -49, null], "900 K": [-398, -209, -72, null]}}, "conductivity_over_relaxation_time_1e18_per_ohm_m_s": {"300 K": [0.18, 1.7, 13, null], "600 K": [0.17, 1.6, 13, null], "900 K": [0.16, 1.5, 12, null]}, "conductivity_over_relaxation_time_by_axis_1e18_per_ohm_m_s": {"a": {"300 K": [0.18, 1.7, 13, null], "600 K": [0.17, 1.6, 13, null], "900 K": [0.16, 1.6, 13, null]}, "c": {"300 K": [0.18, 1.7, 13, null], "600 K": [0.17, 1.6, 12, null], "900 K": [0.16, 1.5, 12, null]}}, "fermi_level_above_the_conduction_band_bottom_eV": {"300 K": [0.0, 0.1, 0.43, null], "600 K": [-0.07, 0.08, 0.42, null], "900 K": [-0.16, 0.04, 0.41, null]}, "conductivity_mass_in_electron_masses": {"300 K": [0.16, 0.17, 0.22, null], "600 K": [0.17, 0.17, 0.22, null], "900 K": [0.18, 0.18, 0.23, null]}, "seebeck_mass_in_electron_masses": {"300 K": [0.15, 0.15, 0.18, null], "600 K": [0.15, 0.16, 0.18, null], "900 K": [0.16, 0.16, 0.18, null]}, "highest_power_factor_over_relaxation_time_1e10_W_per_m_K2_s": {"300 K": 1.6, "600 K": 4.3, "900 K": 7.6}, "doping_at_that_power_factor_per_cm3": {"300 K": 5e+18, "600 K": 1e+19, "900 K": 3e+19}, "seebeck_coefficient_at_that_power_factor_microvolt_per_K": {"300 K": -131, "600 K": -135, "900 K": -136}, "gap_of_these_bands_eV": 2.11}, "ground_state": {"method": "r²SCAN+rVV10", "program": "dft", "energy_above_hull_meV_per_atom": 12, "magnetic_order": "none"}, "notes_on_the_results": {"notes": ["The bands are r²SCAN's, corrected by a fit to HSE06's own levels at 36 k-points. Near the edges the fit misses a point that is left out of it by about 1 meV, on average.", "The bands have a gap of 2.11 eV, against a gap of 1.67 eV in r²SCAN with spin–orbit coupling.", "Within 0.3 eV of their bottom, the conduction bands have minima at Γ (one valley).", "A null Seebeck coefficient at one doping is where the Fermi level would lie over 0.5 eV beyond the gap, which wasn't calculated."], "on_the_method": {"known_error": "In our only tests with gaps over 1 eV in r²SCAN, on three oxides and TiCoSb, whose gaps reach 2.2 eV, it fell short of all 14 measured coefficients, typically by a third."}}, "run_times": {"this_property": ["r²SCAN single point, 2 runs (8 atoms): 6 s (4×4×4 k-mesh) and 14 s (200 k-points) on 4 vCPUs.", "r²SCAN single point with band energies, 2 runs (8 atoms, 4×4×4 k-mesh): 11 s (bands at 62 k-points) and 14 s (bands at 3 k-points) on 4 vCPUs (Intel Xeon).", "r²SCAN+SOC single point with band energies, 4 runs (8 atoms, 4×4×4 k-mesh): from 9 s (bands at 15 k-points) to 23 s (bands at 84 k-points) on 16 vCPUs (AMD EPYC), summing to 62 s.", "r²SCAN+SOC single point with band energies (8 atoms, 4×4×4 k-mesh, bands at 5 k-points): 27 s on 4 vCPUs (Intel Xeon 6975P-C).", "Gaussian-process model of a hybrid's correction to the bands, 3 runs: 1 s each on 4 vCPUs (Intel Xeon), summing to 3 s.", "HSE06+SOC single point with band energies, 2 runs (8 atoms, 16 k-points, light settings): 2.3 min (bands at 13 k-points) and 4.5 min (bands at 18 k-points) on 16 vCPUs.", "BoltzTraP2, band interpolation and Boltzmann transport (8 atoms, 14 bands, 141 irreducible k-points): 10 s on 4 vCPUs (Intel Xeon).", "BoltzTraP2, band interpolation and search for valleys (8 atoms, 14 bands, 141 irreducible k-points): 8 s on 4 vCPUs (Intel Xeon).", "Together these used 2.2 vCPU-hours."]}}